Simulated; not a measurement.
{"property": "binding of a point defect to a dislocation", "host": "Si", "host_structure": "diamond-cubic", "dislocation": "Frank partial of vacancy type", "burgers_vector": "1/3⟨111⟩, 3.14 Å long", "line": "⟨110⟩", "fault_plane": "{111}", "form": "5/7 ring, with every atom fourfold (rings as seen along the line), which in r²SCAN lies 0.07 eV/Å above the lowest form found", "defect": "interstitial F", "series": ["Interstitials at the Frank partial of vacancy type in Si, by defect", "Interstitial F at the dislocations of Si, by dislocation", "Interstitial F at the Frank partial of vacancy type in diamond-cubic elements, by host"], "definition": "The defect's energy in the perfect crystal less that at its best place found at the core, each over the same cell without it, so that a positive value means attraction. The defect is defined by the atoms added and removed, and may take any shape. The main value has the Fermi level at the middle of each method's own gap, and on each side the charge that HSE06 makes stable there, among those found. The cores' own bands keep their filling.", "cell": "A periodic cell of 616 atoms, 15.4 Å long along the line, has two straight dislocations of opposite sign, joined by a ribbon of intrinsic stacking fault. Each lies 16 Å from the nearest other, and the cell was strained to cancel its mean stress, except along the line. One dislocation takes the defect.", "method": "Plane-wave PAW DFT in our DFT code, at 0 K, with no vibrations or spin–orbit coupling. Every run has a cutoff of 330 eV (the middle of its fade, and below the program's default for many elements) and Gaussian smearing of 0.01 eV. r²SCAN relaxed the structures, at its own lattice. The values in HSE06 and a dielectric-dependent r²SCAN hybrid (8.5% exact exchange, which is 1/ε∞ in r²SCAN) are single points on those. Each supercell's energy follows our DFT code's search for lower electronic states, magnetic ones included. The reference is a perfect supercell of 576 atoms with the same length along the line. Forces are under 0.02 eV/Å, at the k-point (¼, ¼, ¼). Charged cells have Kumagai and Oba's correction, with r²SCAN's static permittivity (a mean of 11.7), and the two cells are aligned by the potential at the atoms farthest from the cores. A charge counts only where our own test finds its carriers bound to the defect, and not spread through the cell or along a core. A carrier that only a hybrid's own relaxation would trap is missed.", "search": "At the core the learned potential PET-MAD made 96 relaxations, from unlike hollows and other places and from random leaps. At each charge of the main search another learned potential relaxed 76 starts. DFT relaxed 14 structures: the lowest of those, and at other charges its own lowest. The perfect crystal was searched likewise, with 7 in DFT.", "known_errors": "This kind of calculation missed its small check against measurements. In Si, r²SCAN binds neutral O 44% and neutral B 90% more strongly than measured, and neutral Au 53% more weakly, though measurements average over sites. A weaker check of sites, mostly against images of nitride alloys, passed with 9 of 10: in eight cases in GaN, AlN and diamond (four from one experiment) r²SCAN puts the solute on the observed side of the core, as its size alone would, and in GaN it picks the dislocation that gathers more Al, but not the one that gathers more Mg. Binding energies in other hosts, and the charge levels, are unchecked. In 15 repeats, a cell with 1.8 times the atoms changed r²SCAN's binding by 0.025 eV (3%) on average, and by up to 0.08 eV (20%) for a charged dopant in GaAs. In 5, a longer line changed it by 0.016 eV (1%) on average. In 29 random cases, two searches from different seeds, one twice as wide and neither with exchanges of atoms, gave main values within 0.05 eV in 25. For a vacancy and an interstitial in SiC they differed by 0.6 and 0.7 eV (19 and 66%). In 6 cases the energy at some charge differed by over 0.1 eV, so the other charges and the levels are less sure. On 67 bindings in 14 semiconductors, r²SCAN in VASP differed by 0.024 eV (2%) on average, and at most by 0.18 eV (43%), for Cu in InP. That leaves out five in which VASP ended in another spin state, and those in which it gave no value. In 58 tests of r²SCAN, PBEsol and RPBE on small cells, these settings gave forces within 0.5% of those at 600 eV with the default cores.", "charge": {"at_the_core": 1, "in_the_perfect_crystal": 1}, "binding_energy_eV": {"r²SCAN": 1.21, "HSE06": 1.21, "dielectric-dependent r²SCAN hybrid": 1.23}, "agreement": "All find attraction. They span 0.02 eV, or 2% of their mean size.", "by_charge": {"+1": {"r²SCAN at the core": "2 Si at 1.82–1.86 Å, 0.0 μB", "r²SCAN in the perfect crystal": "2 Si at 1.75 Å, 0.0 μB", "binding_eV": {"r²SCAN": 1.21, "HSE06": 1.21}}, "0": {"r²SCAN at the core": "1 Si at 1.65 Å, 1.0 μB", "r²SCAN in the perfect crystal": "leaves electrons in a band"}, "−1": {"r²SCAN at the core": "1 Si at 1.72 Å, 0.0 μB", "r²SCAN in the perfect crystal": "10 Si at 2.33–2.77 Å, 0.0 μB", "binding_eV": {"r²SCAN": 1.32, "HSE06": 1.24}}, "−3": {"r²SCAN at the core": "leaves electrons in a band", "r²SCAN in the perfect crystal": "leaves electrons in a band"}}, "charge_levels": {"about": "Transitions between the charges that count, in eV above the perfect crystal's valence edge, so with no shallow, hydrogen-like ones. HSE06 has only the charges that r²SCAN makes stable in or near its gap, at the core or in the crystal. The core's are given only within the window in which the clean core stays neutral, as judged by the clean array's bands and by opening a bond to trap two carriers.", "r²SCAN": {"crystal's_gap": 0.77, "in_the_perfect_crystal": {"+1/−1": 0.56}, "window": [0.15, 0.54], "at_the_core": {"+1/0": 0.5}, "binding_eV_with_the_Fermi_level_at_the_window's_ends": [1.21, 1.28]}, "HSE06": {"crystal's_gap": 1.15, "in_the_perfect_crystal": {"+1/−1": 0.83}, "window": [0.17, 0.92], "at_the_core": {"+1/−1": 0.81}, "binding_eV_with_the_Fermi_level_at_the_window's_ends": [1.21, 1.24]}}, "by_place": {"about": "r²SCAN's binding at each unlike place that it relaxed, with the charge −1 there and in the perfect crystal. It leaves out 3 where the defect didn't hold that charge or the other dislocation changed, which may be lower.", "columns": ["x from the core's middle (Å)", "y", "the clean site's volume (% over the crystal's)", "nearest atoms", "binding (eV)"], "rows": [[0.4, -2.4, 1.0, "1 Si at 1.72 Å", 1.32], [3.6, 1.2, 6.5, "1 Si at 1.77 Å", 1.29], [2.3, 1.5, 4.4, "1 Si at 1.64 Å", 1.16]]}, "structures_in_r²SCAN": {"about": "Of the main states. Atoms are given in Å from the guest, with z along the line, and at the core y normal to {111}. The crystal's nearest neighbours are 2.36 Å apart. An interstitial's clean site is the six nearest atoms of the clean cell. A Löwdin charge depends on its basis, and suits only a comparison of the two places.", "clean_core": {"period_ang": 3.85, "in_7.70_ang_of_line": {"rings_of_3_4_5_or_7_atoms": {"5": 4, "7": 6}, "atoms_without_their_four_usual_neighbours": {}}, "shortest_and_longest_bonds_ang": {"Si–Si": [2.26, 2.56]}, "least_and_greatest_bond_angle_deg": [85, 134]}, "at_the_core": {"ang_from_the_core's_middle": 2.8, "side": "away from the extra half-plane (stretched)", "clean_site's_Voronoi_volume_percent_over_the_crystal's": 4.2, "electron's_potential_energy_at_the_clean_site_over_the_far_atoms'_eV": -0.24, "nearest_atoms": "2 Si at 1.82–1.86 Å", "host_atoms_that_moved_over_0.3_bonds": 0, "Lowdin_charge_e": -0.42, "moment_added_to_the_cell_muB": 0.0, "charge_correction_eV": 0.06, "atoms": ["F 0.00 0.00 0.00", "Si 0.22 1.80 0.12", "Si 0.33 -1.81 -0.22", "Si -0.75 -2.45 1.73", "Si -2.72 -1.51 0.74", "Si -0.83 2.48 -1.85", "Si 2.55 2.10 0.09", "Si 2.63 -2.11 -0.09", "Si -0.83 2.48 2.14", "Si -0.74 -2.45 -2.27", "Si -3.28 -0.24 -1.24", "Si 0.32 -1.29 3.64", "Si 0.20 1.29 -3.75", "Si -3.11 2.06 -1.54", "Si 0.20 1.28 3.94", "Si -3.28 -0.24 2.60", "Si 3.62 1.20 -1.87"]}, "in_the_perfect_crystal": {"nearest_atoms": "2 Si at 1.75 Å", "host_atoms_that_moved_over_0.3_bonds": 0, "Lowdin_charge_e": -0.41, "moment_added_to_the_cell_muB": 0.0, "charge_correction_eV": 0.07, "atoms": ["F 0.00 0.00 0.00", "Si -0.03 1.75 0.01", "Si -0.03 -1.75 0.01", "Si 2.27 2.10 0.01", "Si 1.12 -2.10 -1.98", "Si 1.12 -2.09 2.00", "Si -1.18 2.09 -1.98", "Si -1.18 2.09 2.00", "Si -2.33 -2.09 0.01", "Si 3.30 -1.19 -1.90", "Si 3.29 1.19 -1.92", "Si 3.30 -1.19 1.92", "Si 3.29 1.19 1.94", "Si -0.02 1.18 -3.83", "Si -0.04 -1.19 -3.83", "Si -0.02 1.18 3.85", "Si -0.04 -1.19 3.85", "Si -3.35 -1.18 -1.92", "Si -3.36 1.19 -1.90", "Si -3.35 -1.18 1.94", "Si -3.36 1.19 1.92"]}}, "run_times": ["r²SCAN relaxation of the host alone in the dipole's cell, with a search for lower electronic states, in our DFT code (616 atoms): 462 s on 32 vCPUs (AMD EPYC).", "a search of a defect's sites and shapes, with the learned potential PET-MAD, 2 runs (576 to 616 atoms): 404 to 474 s each on 16 vCPUs (AMD EPYC).", "r²SCAN relaxation of the defect in the dipole's cell, with a search for lower electronic states, in our DFT code, 14 runs (617 atoms): 31 to 81 s each on one H100.", "relaxations with a learned potential, and not DFT, 10 runs (577 to 617 atoms): 4 to 17 s each on one shared H100.", "r²SCAN relaxation of the host after the guest has left, in the dipole's cell, with a search for lower electronic states, in our DFT code (616 atoms): 32 s on one H100.", "HSE06 single point of the defect in the dipole's cell, with a search for lower electronic states, in our DFT code, 3 runs (617 atoms): 53 to 60 s each on one H100.", "HSE06 single point of the host alone in the dipole's cell, with a search for lower electronic states, in our DFT code (616 atoms): 51 s on one H200.", "r²SCAN relaxation of carriers that the clean core traps, in the dipole's cell, with a search for lower electronic states, in our DFT code, 2 runs (616 atoms): 401 to 707 s each on 32 vCPUs (AMD EPYC).", "dielectric-dependent r²SCAN hybrid single point of the defect in the dipole's cell, with a search for lower electronic states, in our DFT code (617 atoms): 68 s on one H100.", "dielectric-dependent r²SCAN hybrid single point of the host alone in the dipole's cell, with a search for lower electronic states, in our DFT code (616 atoms): 67 s on one H200.", "r²SCAN relaxation of the host alone in the perfect supercell, with a search for lower electronic states, in our DFT code (576 atoms): 321 s on 32 vCPUs (AMD EPYC).", "r²SCAN relaxation of the defect in the perfect supercell, with a search for lower electronic states, in our DFT code, 7 runs (577 atoms): 452 to 1,086 s each on 32 vCPUs (AMD EPYC, Intel Xeon).", "HSE06 single point of the defect in the perfect supercell, with a search for lower electronic states, in our DFT code, 2 runs (577 atoms): 45 to 47 s each on one H200.", "HSE06 single point of the host alone in the perfect supercell, with a search for lower electronic states, in our DFT code (576 atoms): 47 s on one H100.", "dielectric-dependent r²SCAN hybrid single point of the defect in the perfect supercell, with a search for lower electronic states, in our DFT code (577 atoms): 61 s on one H100.", "dielectric-dependent r²SCAN hybrid single point of the host alone in the perfect supercell, with a search for lower electronic states, in our DFT code (576 atoms): 56 s on one H200."]}